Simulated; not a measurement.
{"property": "adsorption energy", "adsorbate": "SiI4", "adsorbate_name": "silicon tetraiodide", "adsorbate_formula": "I4Si", "surface": "bare Rh(111)", "series": ["Adsorption of the compounds SiX4 on bare Rh(111), changing the ligands", "Adsorption of SiI4 on the close-packed faces of bare metals, changing the metal"], "definition": "The energy of the slab with one adsorbate, less those of the relaxed clean slab and the free adsorbate, so that a negative one means binding. It has no zero-point, thermal or spin–orbit term.", "method": "Plane-wave PAW DFT, with a dipole correction and Gaussian smearing of 0.2 eV, extrapolated to none. r²SCAN+rVV10 relaxed the slabs at a cutoff of 570 eV with a shifted 2×2 mesh, and their energies are single points with a Γ-centred 3×3 mesh. rev-vdW-DF2 and vdW-DF2 each relaxed the lowest structure and its references again, with no search of its own (so a looser form may be lower in it) and with the slab scaled to its own lattice, at 510 eV (570 for vdW-DF2). The free adsorbate is in a box, at Γ with 0.01 eV of smearing. The DFT code's cutoffs are the middle of a smooth edge, and its single points have its search for lower electronic states. The slab's runs have no spin, though r²SCAN+rVV10 would lower the clean one's free energy at this smearing by 0.10 eV by making it magnetic, which is probably an artefact.", "slab": "The slab was cut from the bulk crystal, with 4 atomic layers. The lowest 2 are held at the bulk's places. Its cell has 64 Rh, and one adsorbate on one side, which is 1.01 per nm².", "search": "The learned potential PET-MAD with D3 and another learned potential proposed poses from 208 starts and 48 further moves. DFT took a few steps in 11 trials, and went on to relax 7. The search was for the whole molecule, and didn't look for its reactions, whose products may lie much lower. Starts were put in contact, so a barrier may lie between the gas and a structure here.", "known_errors": "Against 21 measured energies of atoms, CH₃, CO and NO on late transition metals, most at a higher coverage than ours, r²SCAN+rVV10 failed our check. It missed them by 0.55 eV on average (23% of their mean), always binding too strongly, and changes between like cases by 0.14 eV (38%). The other methods' errors in the energies were 20% in rev-vdW-DF2, 8% in vdW-DF2 and 8% in RPBE. For CO and NO alone r²SCAN+rVV10's error was 51%, and it put CO on another site on 4 of 5 metals where it is measured on top. None of those adsorbates had Si. Against the RPA on its own structures, on Cu, Ru, Mo and TiN, r²SCAN+rVV10 bound molecules more strongly by 0.42 eV on average (44%, in 38 cases), and atoms and radicals by 0.45 eV (12%, in 17). rev-vdW-DF2 did so by 21% and 13%. In 70 random cases, two searches that were at least as thorough as this one differed by over 0.05 eV in five (by up to 1.2 eV, or about 50%), and in a sixth only one of them found a minimum with the molecule whole. So a lower structure is missed in a few per cent or more. In 25 cases, 1.3 to 2 times the area moved the energy by 0.02 eV on average (1%), and 0.19 at most. On ten metallic faces two more held layers moved CO's and O's energies by 0.06 eV on average (2%), and by 0.13 at most.", "outcome": "No start stayed whole when DFT relaxed it, even one that began with no bond to the surface, so there is no value for the whole adsorbate. The rest is for the lowest product of those starts or of the same at other sites, which needn't be the lowest that there is.", "energy_of_that_product_eV": {"r²SCAN+rVV10": -7.64, "rev-vdW-DF2": -6.94, "vdW-DF2": -5.09}, "agreement": "The 3 functionals agree on the sign. They span 2.55 eV, or 33% of r²SCAN+rVV10's value.", "in_r²SCAN+rVV10": {"geometry": {"about": "A bond here is a distance within 0.4 Å of the sum of two covalent radii, or 0.3 Å with H.", "binding": "It is split into ISi (bonded to the surface's Rh) and 3 × I (bonded to the surface's Rh). Within the adsorbate 3 I–Si bonds opened.", "bonds_to_the_surface": {"adsorbate Si (which had bonds to 4 I) to surface Rh": {"ang": [2.27, 2.27, 2.27], "bond_index_ICOBI": [0.62, 0.62, 0.62]}, "adsorbate I (which had bonds to 1 Si) to surface Rh": {"ang": [2.64, 2.64, 2.65, 2.65, 2.65, 2.65, 2.69, 2.69, 2.69], "bond_index_ICOBI": [0.33, 0.33, 0.33, 0.33, 0.33, 0.33, 0.3, 0.3, 0.3]}}, "height_of_its_lowest_Si_over_the_outermost_Rh_ang": 1.63, "its_most_changed_bonds_free_and_adsorbed_ang": {"I–Si": [[2.438, 2.45]]}, "largest_move_in_the_slab_but_for_H_ang": {"Rh": 0.08}, "shortest_distance_to_its_periodic_images_ang": 4.64}, "rVV10's_term_within_the_whole_eV": -1.18, "bader_charges_e": {"net_on_the_adsorbate's_atoms": 0.68, "at_its_closest_bonds_before_and_after": {"adsorbate Si (which had bonds to 4 I)": [2.04, 1.44], "adsorbate I (which had bonds to 1 Si)": [-0.51, -0.07], "surface Rh": [-0.06, -0.34]}}, "dipole_of_the_free_adsorbate_debye": 0.02, "work_function_clean_and_covered_eV": [5.23, 4.61], "d_band_centre_of_the_clean_site_from_the_fermi_level_eV": {"Rh": -1.91}, "other_relaxed_structures": [{"binding": "It is split into ISi (bonded to the surface's Rh) and 3 × I (bonded to the surface's Rh). Within the adsorbate 3 I–Si bonds opened.", "energy_from_the_same_zero_eV": -7.55}], "structure": {"about": "In Å, from the slab's nearest atom, with z along the outward normal.", "cell_ang": [[10.714, 0.0, 0.0], [-5.357, 9.279, 0.0], [0.0, 0.0, 27.0]], "adsorbate": ["Si -1.38 0.81 1.61", "I -4.08 3.97 2.12", "I 2.67 1.56 2.12", "I -1.37 0.81 4.06", "I -2.79 -3.08 2.12"], "nearest_atoms_of_the_slab": ["Rh 0.00 0.00 0.00", "Rh -2.79 0.02 0.00", "Rh -1.38 2.42 0.00", "Rh -5.42 4.70 -0.03", "Rh -4.12 -2.26 -0.01", "Rh -2.74 -4.61 -0.03", "Rh 3.99 2.36 -0.03", "Rh 2.65 -0.01 -0.01", "Rh -2.69 4.72 -0.02", "Rh 1.27 2.39 -0.02", "Rh -1.36 -2.27 -0.02", "Rh -4.08 2.33 -0.02", "Rh -5.43 -4.59 -0.05", "Rh -4.05 7.02 -0.06", "Rh 5.32 0.02 -0.05", "Rh -1.39 0.81 -2.20"]}}, "as_the_other_functionals_relaxed_it": {"rev-vdW-DF2": {"lattice_longer_by_percent": 0.6, "bond_from_its_Si_to_Rh_ang": 2.29}, "vdW-DF2": {"lattice_longer_by_percent": 4.3, "bond_from_its_Si_to_Rh_ang": 2.33}}, "orbital_levels_from_the_vacuum_eV": {"about": "An empty level within 1.2 eV of the vacuum is left out.", "r²SCAN+rVV10": {"free_adsorbate": {"highest_filled": -6.88, "lowest_empty": -3.25}}}, "runs_below": "They are those on the slab with its adsorbate, and any that ran out of memory. The references' had like inputs, and are left out with their warnings. The first steps were stopped after six on purpose, which the DFT code can call a failure.", "run_times": ["relaxations with a learned potential, and not DFT (69 atoms): 32 s on one shared H100.", "search for poses with the learned potential PET-MAD-S 1.6.0 and D3 (69 atoms): 694 s on 16 vCPUs (Intel Xeon).", "r²SCAN+rVV10 first steps from several poses in the DFT code, 3 runs (69 atoms): 322 to 2,118 s each on 8 vCPUs (AMD EPYC, Intel Xeon).", "r²SCAN+rVV10 relaxation, 7 runs (69 atoms): 188 to 1,720 s each on 8 vCPUs (AMD EPYC, Intel Xeon).", "r²SCAN+rVV10 single point, 2 runs (69 atoms): 319 to 600 s each on 8 vCPUs (AMD EPYC).", "rev-vdW-DF2 relaxation (69 atoms): 202 s on 8 vCPUs (Intel Xeon).", "rev-vdW-DF2 single point (69 atoms): 166 s on 8 vCPUs (Intel Xeon).", "vdW-DF2 relaxation (69 atoms): 513 s on 8 vCPUs (Intel Xeon).", "vdW-DF2 single point (69 atoms): 150 s on 8 vCPUs (Intel Xeon)."]}